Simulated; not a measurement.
{"formula": "Nb6VZn", "space_group": "I4/mmm", "property": "magnetic ground state among collinear orders", "method": {"name": "r²SCAN", "program": "dft", "known_error": "On metals of V to Ni other than oxides and halides in our tests, it told rightly whether a magnet has a net moment or is an antiferromagnet in 82 of 96, made strong magnets' net moments 14% too large on average, and gave moments to 13 of 22 that have no magnetic order. Its competing phases and elements may have used any of our builds. Put on one zero, their energies agreed within 0.13 meV per atom in nine of ten, but about one magnetic run in fifty ended in another state."}, "notes": ["The moments are spins alone, and a site's is that within a sphere whose radius is about 0.4 of its atom's shortest bond.", "Plain r²SCAN's moments in the antiferromagnetic metals that we tested were about right where the measured ones are large, but 1 to 2 μB too high where those are about 2 μB or less. Plain r²SCAN also gives moments, small or large, to many metals that have no magnetic order."], "caution": "Some of these results are doubtful; see the notes after them.", "values": {"magnetic_order": "antiferromagnetic", "kind_of_order_is_decided_in_this_method": true, "net_moment_μB_per_formula_unit": 0.0, "site_moments_μB": {"V": [1.26, -1.26]}, "list_of_orders": [{"order": "the ground state's order (spins opposed in all of the V–V pairs at 4.69 Å and half at 7.08 Å)", "energy_meV_per_magnetic_atom": -1.5}, {"order": "parallel spins", "energy_meV_per_magnetic_atom": 0}, {"order": "spins opposed in 3/4 of the V–V pairs at 4.69 Å and half at 7.08 Å", "energy_meV_per_magnetic_atom": 7.3}, {"order": "spins opposed in none of the V–V pairs at 4.69 Å and all at 7.08 Å", "energy_meV_per_magnetic_atom": 14.3}]}, "structure": {"cell": {"a": 4.665, "c": 12.611}, "sites": [["Nb", "4e", 0, 0, 0.2456], ["Nb", "8g", 0, 0.5, 0.1221], ["V", "2a", 0, 0, 0], ["Zn", "2b", 0, 0, 0.5]], "relaxed_in": "r²SCAN", "starting_structure": "a calculated one from the Alexandria database"}, "ground_state": {"method": "r²SCAN", "program": "dft", "energy_above_hull_meV_per_atom": 101}, "notes_on_the_results": {"notes": ["By their coarse meshes of k-points, the list's energies can be several meV off.", "Spins are opposed in all of the V–V pairs at 4.66 Å and in none at 6.60 Å. The spins form alternating (110) layers, 3.3 Å apart.", "This is the lowest state found from six collinear starts. The list's distances and energies, per V, are from rougher runs with fewer k-points, on the structure relaxed from parallel spins. With the two compared states relaxed and with the full k-points, this state lies 8.3 meV per V below parallel spins. The list leaves out further states, from +19.0 up."]}}